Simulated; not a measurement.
{"formula": "CuZnS2", "space_group": "R3m", "property": "electric field gradients and quadrupole couplings", "method": {"name": "r²SCAN", "program": "dft", "known_error": "In our tests on 74 crystals, 83 quadrupole couplings of various elements lay typically 10% from the measured ones, and within 25% four times in five, though small ones can be far off."}, "notes": ["The gradients are for atoms at rest. Vzz is the tensor's principal value of largest size. A coupling is the size of eQVzz/h, for the isotope's tabulated quadrupole moment Q (Stone, IAEA, INDC(NDS)-0833, 2021). A site's number counts its element's sites in the structure's order."], "caution": "Some of these results are doubtful; see the notes after them.", "structure": {"cell": {"a": 3.719, "c": 18.411}, "sites": [["Cu", "3a", 0, 0, 0], ["Zn", "3a", 0, 0, 0.4973], ["S", "3a", 0, 0, 0.3711], ["S", "3a", 0, 0, 0.8754]], "relaxed_in": "r²SCAN", "starting_structure": "a calculated one from the Alexandria database"}, "values": {"sites": {"Cu": {"Vzz_1e21_V_per_m2": -3.07, "asymmetry": 0.0, "Vzz_axis": "along c (towards a neighbouring S)", "isotope": "63Cu", "quadrupole_coupling_size_MHz": 16.3, "highest_NQR_line_MHz": 8.17}, "Zn": {"Vzz_1e21_V_per_m2": 0.82, "asymmetry": 0.0, "isotope": "67Zn", "quadrupole_coupling_size_MHz": 2.41, "highest_NQR_line_MHz": 0.723}, "S1": {"Vzz_1e21_V_per_m2": -1.6, "asymmetry": 0.0, "isotope": "33S", "quadrupole_coupling_size_MHz": 2.68, "highest_NQR_line_MHz": 1.34}, "S2": {"Vzz_1e21_V_per_m2": 0.78, "asymmetry": 0.0, "isotope": "33S", "quadrupole_coupling_size_MHz": 1.32, "highest_NQR_line_MHz": 0.658}}}, "ground_state": {"method": "r²SCAN", "program": "dft", "energy_above_hull_meV_per_atom": 47, "magnetic_order": "none"}, "notes_on_the_results": {"notes": ["By Löwdin's projections, Cu's d orbitals hold 9.59 electrons, and dxy + dx²−y² − (dxz + dyz)/2 − dz² is −0.07, with z along the axis of Vzz. These counts move charge from anions to cations, so they compare only between sites with like neighbours, and to about 0.03 electron. A positive imbalance makes Vzz more positive, but uneven p orbitals, which aren't counted, often outweigh it.", "At Zn, S1 and S2, a coarser mesh of k-points may change the gradient by up to a quarter, or by 0.04 × 10²¹ V/m² where it is small."]}, "run_times": {"this_property": ["r²SCAN single point with electric field gradients (4 atoms, 13,500 k-points): 12 s on 16 vCPUs (AMD EPYC).", "r²SCAN single point with electric field gradients (4 atoms, 5,324 k-points): 30 s on 4 vCPUs (AMD EPYC).", "r²SCAN single point (4 atoms, 2,916 k-points): 27 s on 4 vCPUs (AMD EPYC).", "Together these used 7.0 vCPU-minutes."]}}